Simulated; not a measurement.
{"formula": "Ta2N", "space_group": "P-31m", "property": "shifts of the vibrations at Γ with pressure", "method": {"name": "harmonic modes at Γ, from force constants by perturbation theory in r²SCAN, in cells with 2% less and more volume, with the shape and atoms relaxed", "program": "The DFT code, with our own scripts for the modes and their slopes", "known_error": "In our only test on a metal, Sb, the slope was nearly twice the measured one, while in 14 insulators without moments, half of 62 measured slopes, all under 10 cm⁻¹ per GPa, were met within 0.4."}, "notes": ["A Grüneisen parameter is −d ln ν/d ln V, and a slope is that times the frequency over the bulk modulus, both at zero pressure and 0 K.", "In our tests, two codes' Grüneisen parameters differed by up to 0.15 for lines above 170 cm⁻¹, and mostly by up to 0.4 for those from 90 to 150, and none under 90 was compared. For a line near 90 cm⁻¹ that pressure softens fast, they were −5.9 and −4.4.", "The k-points can move a metal's low modes far: in our tests a denser mesh raised one by half in one metal, and made a large imaginary one real in another.", "The values leave out spin–orbit coupling."], "caution": "Some of these results are doubtful; see the notes after them.", "structure": {"cell": {"a": 5.292, "c": 4.928}, "sites": [["Ta", "6k", 0.3333, 0, 0.2466], ["N", "1a", 0, 0, 0], ["N", "2d", "1/3", "2/3", 0.5]], "relaxed_in": "r²SCAN", "starting_structure": "a calculated one from the Materials Project"}, "values": {"highest_mode_slope_cm-1_per_GPa": 3.8, "highest_mode_gruneisen_parameter": 1.84, "least_gruneisen_parameter_of_modes_from_50_cm-1": 1.2, "modes": [{"frequency_cm-1": 114, "symmetry": "Eg", "allowed_in": "Raman", "gruneisen_parameter": 1.5, "slope_cm-1_per_GPa": 0.6, "kinetic_energy_and_motion": "Ta 100%"}, {"frequency_cm-1": 156, "symmetry": "Eg", "allowed_in": "Raman", "gruneisen_parameter": 2.2, "slope_cm-1_per_GPa": 1.1, "kinetic_energy_and_motion": "Ta 100%"}, {"frequency_cm-1": 166, "symmetry": "A2u", "allowed_in": "infrared", "gruneisen_parameter": 1.2, "slope_cm-1_per_GPa": 0.7, "kinetic_energy_and_motion": "Ta 98%"}, {"frequency_cm-1": 168, "symmetry": "A1g", "allowed_in": "Raman", "gruneisen_parameter": 1.8, "slope_cm-1_per_GPa": 1.0, "kinetic_energy_and_motion": "Ta 100%"}, {"frequency_cm-1": 177, "symmetry": "Eg", "allowed_in": "Raman", "gruneisen_parameter": 1.61, "slope_cm-1_per_GPa": 0.9, "kinetic_energy_and_motion": "Ta 98%"}, {"frequency_cm-1": 247, "symmetry": "A1g", "allowed_in": "Raman", "gruneisen_parameter": 1.73, "slope_cm-1_per_GPa": 1.4, "kinetic_energy_and_motion": "Ta 100%"}, {"frequency_cm-1": 582, "symmetry": "A2u", "allowed_in": "infrared", "gruneisen_parameter": 1.96, "slope_cm-1_per_GPa": 3.8, "kinetic_energy_and_motion": "N 95%; stretches Ta–N"}, {"frequency_cm-1": 590, "symmetry": "Eg", "allowed_in": "Raman", "gruneisen_parameter": 1.88, "slope_cm-1_per_GPa": 3.7, "kinetic_energy_and_motion": "N 98%; stretches Ta–N"}, {"frequency_cm-1": 598, "symmetry": "A2u", "allowed_in": "infrared", "gruneisen_parameter": 1.78, "slope_cm-1_per_GPa": 3.5, "kinetic_energy_and_motion": "N 100%; stretches Ta–N"}, {"frequency_cm-1": 619, "symmetry": "Eu", "allowed_in": "infrared", "gruneisen_parameter": 1.84, "slope_cm-1_per_GPa": 3.8, "kinetic_energy_and_motion": "N 99%; stretches Ta–N"}], "other_modes_as_cm-1_and_gruneisen_parameter": [[145, 1.4], [166, 1.3], [176, 2.0], [198, 1.89], [536, 2.19], [592, 1.78]], "bulk_modulus_GPa": 301, "percent_change_of_axes_for_1_percent_of_volume": {"a": 0.34, "c": 0.31}}, "measured": ["Measured on Ta2N (phase not stated): bulk modulus 360 GPa."], "ground_state": {"method": "r²SCAN", "program": "dft", "energy_above_hull_meV_per_atom": 0, "magnetic_order": "none"}, "notes_on_the_results": {"notes": ["If it's really a metal, free electrons largely hide the infrared lines.", "A separate calculation of its harmonic spectrum, by frozen waves, found no imaginary mode at its own wavevectors."]}, "run_times": {"this_property": ["r²SCAN relaxation in a fixed cell, 7 runs (9 atoms, 10×10×10 k-mesh, 3 steps): 9 to 35 s each on 16 vCPUs (AMD EPYC), summing to 2.6 min.", "r²SCAN DFPT Γ-point phonons with their ground state, 3 runs (9 atoms, 10×10×10 k-mesh): 9.4 to 13 min each on 16 vCPUs, summing to 34 min.", "Together these used 9.7 vCPU-hours."]}}